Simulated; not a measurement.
{"formula": "In6WO12", "space_group": "R-3", "property": "point defect", "of": {"defect": "Mg on In's site"}, "method": {"name": "HSE06 supercell at one k-point, with the atoms relaxed from where r²SCAN left them after a search in PBEsol, and corrected for its size, with r²SCAN's changes of energy in a larger supercell of 152 atoms", "program": "VASP 6.6.1, with our DFT code for the band gap and the permittivities, and pydefect 0.10.1 for the correction", "known_error": "Only two deep acceptors' levels were checked, which were 0.06 and 0.13 eV deeper than measured; those tests had no larger supercell and no relaxation in the hybrid."}, "notes": ["Charges from +3 to −1 were calculated, in a supercell of 76 atoms whose images lie 9.5 Å apart. There, at one mean-value k-point, away from Γ, VASP relaxed 43 defect structures with PBEsol, and then, with r²SCAN, the best at each charge that the defect held. A relaxation stops, often at its first step in the second functional, once it is predicted to gain under 4 meV more in the first or 8 meV in the second, and that gain is counted. One that runs out of steps may have up to 50 meV left. The size correction (after Kumagai and Oba) uses a static permittivity of 18 to 45 by axis.", "This Mg has no valence electron left to give once the defect's charge is −1, so at +1 the further holes are on the host's atoms. Only the nearest neighbours are listed, so longer bonds may be left out.", "In such a compound of W, HSE06's gap may be too wide as well as too narrow, and the levels' depths err with it.", "The remaining notes are on the crystal's structure and ground state.", "The gap in r²SCAN is typically 20 to 30% too narrow, by our tests."], "caution": "Some of these results are doubtful; see the notes after them.", "values": {"host_band_gap_eV": 3.76, "stable_charges": [2, 1, -1], "further_charges_may_be_stable": true, "transition_levels": [{"charges": "+2/+1", "above_valence_band_eV": 1.2, "below_conduction_band_eV": 2.56}, {"charges": "+1/-1", "above_valence_band_eV": 1.39, "below_conduction_band_eV": 2.37}]}, "structure": {"cell": {"a": 9.517, "c": 8.951}, "sites": [["In", "18f", 0.0331, 0.2492, 0.6442], ["W", "3a", 0, 0, 0], ["O", "18f", 0.0167, 0.1766, 0.8813], ["O", "18f", 0.0193, 0.2186, 0.3945]], "relaxed_in": "r²SCAN", "starting_structure": "a measured one from the Crystallography Open Database"}, "ground_state": {"method": "r²SCAN", "program": "our DFT code", "energy_above_hull_meV_per_atom": 7, "magnetic_order": "none"}, "notes_on_the_results": {"notes": ["VASP then relaxed the perfect cell and five of the defect's structures in HSE06, on the same lattice. The perfect cell's atoms moved by up to 0.02 Å, which gained 0.05 eV, and the defect's structures were given the same moves beforehand. The valence-band top is the perfect cell's highest level, moved by r²SCAN's step from its k-point to the true top. The gap of 3.76 eV is HSE06's by our DFT code on r²SCAN's structure, plus the 0.06 eV by which relaxing widened it at the cell's k-point. These values leave out spin–orbit coupling, which hardly changes the ground state's gap.", "With r²SCAN, VASP also relaxed the states that are stable or nearly so in a larger supercell, of 152 atoms whose images lie 12.5 Å apart, and corrected them likewise. That changed their energies by +0.06 eV at +2, −0.05 eV at +1, −0.03 eV at 0 and −0.03 eV at −1. HSE06 wasn't run in that cell, and its energies at those charges are given the same changes. A still larger cell might move a level by up to as much again, either way.", "As the Fermi level rises through the gap, the defect's charge goes from +2 to +1, then −1. (+2/+1) lies 1.20 eV above the valence-band top and 2.56 eV below the conduction-band bottom. (+1/−1) lies 1.39 eV above the valence-band top and 2.37 eV below the conduction-band bottom. It takes more than one electron at once (negative U), and there the charge 0 lies 0.50 eV higher.", "Counting from the valence-band top, the study from r²SCAN's energies, in HSE06's gap of 3.70 eV on r²SCAN's structure, has (+2/+1) at 1.17 eV; (+1/−1) at 1.28 eV.", "At a charge of −1, it has 6 O at 2.02 to 2.48 Å, where In had 6 O at 2.07 to 2.30 Å. At a charge of +1, it has 6 O at 2.01 to 2.25 Å, where In had 6 O at 2.07 to 2.30 Å, and 3 O atoms have moved 0.7 to 0.9 Å off their sites, and two O have formed a bond of 1.46 Å. At a charge of +2, with one unpaired electron and 91% of the atoms' spin on two O, it has 6 O at 1.97 to 2.20 Å, where In had 6 O at 2.07 to 2.30 Å, and lies 0.4 Å off the site, and 2 O atoms have moved 0.8 to 1.0 Å off their sites, and two O have formed a bond of 1.31 Å.", "At a charge of +3 the run of a structure that isn't among the stable ones in r²SCAN didn't finish soundly, and is left out.", "The defect's own relaxation in HSE06 gained 0.09 eV at +2, 0.13 eV at +1, 0.03 eV at 0 and 0.02 eV at −1."]}, "run_times": {"this_property": ["Our DFT code, r²SCAN single point (19 atoms, 54 k-points): 5 s on 4 vCPUs (Intel Xeon 6975P-C).", "Our DFT code, HSE06 single point with band energies (19 atoms, 54 k-points, bands at 2 k-points): 58 s on 16 vCPUs (AMD EPYC).", "Our DFT code, r²SCAN single point with band energies (19 atoms, 100 k-points, bands at 4 k-points): 14 s on 4 vCPUs (Intel Xeon Platinum 8488C).", "Our DFT code, r²SCAN DFPT Γ-point phonons, permittivity and Born charges with their ground state (19 atoms, 81 k-points, further k-points of its own for the field's response): 52 s on 16 vCPUs (AMD EPYC).", "pydefect, finite-size charge corrections, 59 runs: 2 to 5 s each on 4 vCPUs, summing to 2.6 min.", "Its runs, timed or not, include those on the perfect crystal, and the semilocal search for the defect's structures."]}}